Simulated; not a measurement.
{"formula": "Fr2NaCmI6", "space_group": "Fm-3m", "property": "electric field gradients and quadrupole couplings", "method": {"name": "r²SCAN+rVV10", "program": "dft", "known_error": "In our tests on 74 crystals, none a known magnet or with a U, 83 quadrupole couplings lay typically 10% from the measured ones, but small ones can be far off, and in four salts with nearly degenerate d orbitals Fe's Mössbauer splittings were mostly 1.6 to 3 times too large."}, "notes": ["The gradients are for atoms at rest. Vzz is the tensor's principal value of largest size. A coupling is the size of eQVzz/h, for the isotope's tabulated quadrupole moment Q (Stone, IAEA, INDC(NDS)-0833, 2021).", "Spin–orbit coupling is left out, which can move the gradients at and beside Cm and I. In our tests it moved some heavy elements' by next to nothing, and Bi's in Bi₂Se₃ by over half.", "The gradients are those of the magnetic state, whose order, uneven filling of the orbitals or slight distortion can give a site a gradient or an asymmetry that the structure's symmetry forbids. Where it makes a site's atoms differ, the largest is given. An NQR line leaves out the hyperfine field of that order, which would split it.", "The remaining notes are on the crystal's structure and ground state.", "Nearly all the compounds of Cm and Fr from which the hull is built are copies of like elements' compounds, so a missing competing phase is likelier than usual.", "The gap of a halide in r²SCAN+rVV10 is typically 25 to 35% too narrow, by our tests.", "With spin–orbit coupling a gap in r²SCAN+rVV10 is usually too narrow, so it needn't be nearer the real one than the gap without.", "r²SCAN+rVV10 can choose the wrong magnetic order, or give one to a crystal that really has none."], "caution": "The crystal's structure or ground state is in some doubt; see the notes after the results.", "values": {"sites": {"Fr": {"Vzz_1e21_V_per_m2": 0.0}, "Na": {"Vzz_1e21_V_per_m2": 0.0}, "Cm": {"Vzz_1e21_V_per_m2": 0.0}, "I": {"Vzz_1e21_V_per_m2": 11.7, "asymmetry": 0.0, "Vzz_axis": "along ⟨100⟩ (along its bonds to Cm and Na)", "isotope": "127I", "quadrupole_coupling_size_MHz": 195, "highest_NQR_line_MHz": 58.5}}}, "structure": {"cell": {"a": 12.227}, "sites": [["Fr", "8c", 0.25, 0.25, 0.25], ["Na", "4a", 0, 0, 0], ["Cm", "4b", 0.5, 0.5, 0.5], ["I", "24e", 0.2509, 0, 0]], "relaxed_in": "r²SCAN+rVV10", "starting_structure": "a guess, made by putting other elements into another crystal's structure, with its cell estimated from like compounds, by learned potentials and a fit to DFT's volumes"}, "ground_state": {"method": "r²SCAN+rVV10", "program": "dft", "energy_above_hull_meV_per_atom": 2, "magnetic_order": "ferromagnetic", "kind_of_order_is_decided_in_this_method": false}, "notes_on_the_results": {"notes": ["Among the atoms of I, Vzz lies along 3 different directions.", "By Löwdin's projections, I's p orbital along the axis of Vzz holds 1.75 electrons, and the two across it 1.88 each on average. These counts move charge from anions to cations, so they compare only between sites with like neighbours, and to about 0.03 electron. In our tests an imbalance of under 0.2 electron followed the gradient poorly.", "The remaining notes are on the crystal's structure and ground state.", "The magnetic order is undecided, since the lowest states are too close to rank with confidence. The spins lie 8.6 Å or more apart and hardly couple, so they would be paramagnetic at all but the lowest temperatures."]}, "run_times": {"this_property": ["r²SCAN+rVV10 single point with electric field gradients (10 atoms, 108 k-points, spin-polarised): 1.9 min on 4 vCPUs (Intel Xeon).", "r²SCAN+rVV10 single point (10 atoms, 108 k-points, spin-polarised): 2.2 min on 4 vCPUs (Intel Xeon).", "Together these used 16 vCPU-minutes."]}}